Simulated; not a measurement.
{"formula": "AuZn2Sn", "space_group": "Cm", "property": "plasma frequency and Fermi velocity", "method": {"name": "r²SCAN", "program": "The DFT code and BoltzTraP2 26.3.1", "known_error": "In our tests on 28 metals, its plasma frequencies missed the measured ones by 13% in the median and were mostly too high, most of all in the magnets Fe and FeSn, at 1.7 and 2.6 times the measured."}, "notes": ["BoltzTraP2 interpolated the bands from 728 irreducible k-points. The sums over the Fermi surface are at 300 K, without spin–orbit coupling. The plasma frequency is Drude's, unscreened. All electrons are taken to have one mean free path λ, which isn't calculated. Correlations that make electrons heavier are left out.", "The remaining notes are on the crystal's structure and ground state.", "r²SCAN puts grey tin, the reference for Sn, about 0.1 eV per atom too far below white tin, the metal (against the real difference in Mehl et al., arXiv:2010.07168). So a metal's formation energy can be about 0.1 eV too high for each Sn atom, as our fit to measured intermetallics also finds, with a wide scatter. That changes its energy above the hull only where elemental Sn is a competing phase."], "structure": {"cell": {"a": 7.433, "b": 4.489, "c": 4.977, "beta": 107.98}, "sites": [["Au", "2a", 0, 0, 0], ["Zn", "2a", 0.3749, 0, 0.1652], ["Zn", "2a", 0.5392, 0, 0.7468], ["Sn", "2a", 0.7851, 0, 0.423]], "relaxed_in": "r²SCAN", "starting_structure": "a calculated one from the Alexandria database"}, "values": {"plasma_frequency_eV": 7.12, "rms_fermi_velocity_1e5_m_per_s": 10.9, "resistivity_times_mean_free_path_1e-16_ohm_m2": 11.1, "lowest_plasma_frequency_eV": 6.56, "highest_plasma_frequency_eV": 7.4, "resistivity_times_mean_free_path_along_best_axis_1e-16_ohm_m2": 10.2, "resistivity_times_mean_free_path_along_worst_axis_1e-16_ohm_m2": 13.2}, "ground_state": {"method": "r²SCAN", "program": "dft", "energy_above_hull_meV_per_atom": 138, "magnetic_order": "none"}, "notes_on_the_results": {"notes": ["The plasma frequency is 7.40 eV along b, 7.38 at 3° from [101] and 6.56 at 21° from [10−1], with a root mean square of 7.12. On their own k-mesh, these sums have 0.32 states per eV and atom at the Fermi level.", "The resistivity times λ is 10.2 × 10⁻¹⁶ Ω m² at 16° from the normal to the bc plane, 10.5 along b and 13.2 at 16° from c, with a harmonic mean of 11.1."]}, "run_times": {"this_property": ["r²SCAN single point with band energies, 2 runs (4 atoms, 567 k-points): 13 s (bands at 270 k-points) and 17 s (bands at 320 k-points) on 4 vCPUs (AMD EPYC).", "r²SCAN single point with band energies (4 atoms, 567 k-points, bands at 728 k-points): 7 s on 16 vCPUs (AMD EPYC).", "BoltzTraP2, band interpolation and Boltzmann transport, 2 runs (4 atoms, 4 bands): 7 s (270 irreducible k-points) and 10 s (728 irreducible k-points) on 4 vCPUs (AMD EPYC).", "Together these used 5.0 vCPU-minutes."]}}